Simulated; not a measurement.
{"formula": "Mg5(BO3)3F", "space_group": "Pnma", "property": "infrared spectrum", "method": {"name": "r²SCAN, from the harmonic vibrations at Γ and the Born charges", "program": "dft", "known_error": "In our tests of r²SCAN on 200 measured infrared and Raman lines of 41 crystals, half of the frequencies were within 1.6% and nine in ten within 7%, soft ones worst, but no intensity was compared with a measurement."}, "notes": ["By symmetry, the optical modes are 29Ag + 25B1g + 29B2g + 25B3g, seen in Raman spectra alone; 28B1u + 24B2u + 28B3u, seen in infrared spectra alone; and 25Au, seen in neither.", "Only a few kinds of bond are examined in naming a mode's motion, so it may also stretch others.", "The lines are at their harmonic, transverse frequencies. Stability away from Γ wasn't calculated. Intensities are areas, averaged over directions and for a mole of the formula as it's written. A relative one has the largest as 100, and is null where symmetry forbids the line. Brackets give the direction of the field that is absorbed. Only the main shares of the kinetic energy are given.", "The remaining notes are on the crystal's structure and ground state.", "The gap in r²SCAN is typically 20 to 30% too narrow, by our tests."], "caution": "Some of these results are doubtful; see the notes after them.", "structure": {"cell": {"a": 10.046, "b": 14.822, "c": 4.528}, "sites": [["Mg", "4c", 0.0808, 0.25, 0.0027], ["Mg", "8d", 0.1312, 0.0571, 0.4996], ["Mg", "8d", 0.1515, 0.6487, 0.4891], ["B", "4c", 0.2223, 0.25, 0.4538], ["B", "8d", 0.0743, 0.576, 0.0354], ["O", "4c", 0.2537, 0.25, 0.7486], ["O", "8d", 0.0079, 0.1352, 0.8112], ["O", "8d", 0.0542, 0.5546, 0.7431], ["O", "8d", 0.1845, 0.5455, 0.194], ["O", "8d", 0.2007, 0.171, 0.2975], ["F", "4c", 0.4427, 0.25, 0.1849]], "relaxed_in": "r²SCAN", "starting_structure": "a calculated one from the Materials Project"}, "values": {"infrared_active_lines": 80, "strongest_line_cm-1": 1217, "its_intensity_km_per_mol": 1223, "total_intensity_km_per_mol": 11826, "highest_polar_longitudinal_frequency_cm-1": 1423, "lines": [{"frequency_cm-1": 109, "symmetry": "B2g", "relative_intensity": null, "raman_active": true, "kinetic_energy": "O 44%, Mg 36%"}, {"frequency_cm-1": 113, "symmetry": "Ag", "relative_intensity": null, "raman_active": true, "kinetic_energy": "Mg 42%, O 36%"}, {"frequency_cm-1": 115, "symmetry": "B2u (∥ b)", "relative_intensity": 0, "raman_active": false, "kinetic_energy": "O 49%, Mg 40%"}, {"frequency_cm-1": 120, "symmetry": "Au", "relative_intensity": null, "raman_active": false, "kinetic_energy": "O 46%, Mg 43%"}, {"frequency_cm-1": 140, "symmetry": "Au", "relative_intensity": null, "raman_active": false, "kinetic_energy": "Mg 45%, O 35%"}, {"frequency_cm-1": 146, "symmetry": "Ag", "relative_intensity": null, "raman_active": true, "kinetic_energy": "O 39%, Mg 33%, F 19%"}, {"frequency_cm-1": 148, "symmetry": "B3g", "relative_intensity": null, "raman_active": true, "kinetic_energy": "Mg 54%, O 29%"}, {"frequency_cm-1": 158, "symmetry": "B3u (∥ a)", "relative_intensity": 1, "raman_active": false, "kinetic_energy": "O 35%, F 34%, Mg 23%"}, {"frequency_cm-1": 163, "symmetry": "B1g", "relative_intensity": null, "raman_active": true, "kinetic_energy": "Mg 48%, O 34%"}, {"frequency_cm-1": 170, "symmetry": "B1u (∥ c)", "relative_intensity": 1, "raman_active": false, "kinetic_energy": "O 48%, Mg 36%", "motion": "shifts BO₃ groups"}, {"frequency_cm-1": 176, "symmetry": "B1g", "relative_intensity": null, "raman_active": true, "kinetic_energy": "Mg 46%, O 41%"}, {"frequency_cm-1": 182, "symmetry": "Ag", "relative_intensity": null, "raman_active": true, "kinetic_energy": "O 42%, Mg 32%, F 19%"}, {"frequency_cm-1": 182, "symmetry": "B3g", "relative_intensity": null, "raman_active": true, "kinetic_energy": "Mg 46%, O 43%"}, {"frequency_cm-1": 185, "symmetry": "Au", "relative_intensity": null, "raman_active": false, "kinetic_energy": "O 52%, Mg 37%", "motion": "shifts BO₃ groups"}, {"frequency_cm-1": 188, "symmetry": "B3u (∥ a)", "relative_intensity": 0, "raman_active": false, "kinetic_energy": "O 50%, Mg 39%", "motion": "shifts BO₃ groups"}, {"frequency_cm-1": 189, "symmetry": "B2g", "relative_intensity": null, "raman_active": true, "kinetic_energy": "O 56%, Mg 24%", "motion": "shifts BO₃ groups"}, {"frequency_cm-1": 196, "symmetry": "B2u (∥ b)", "relative_intensity": 2, "raman_active": false, "kinetic_energy": "O 49%, Mg 38%", "motion": "shifts BO₃ groups"}, {"frequency_cm-1": 196, "symmetry": "B3u (∥ a)", "relative_intensity": 0, "raman_active": false, "kinetic_energy": "O 48%, Mg 40%", "motion": "shifts BO₃ groups"}, {"frequency_cm-1": 202, "symmetry": "B3g", "relative_intensity": null, "raman_active": true, "kinetic_energy": "O 51%, Mg 39%"}, {"frequency_cm-1": 206, "symmetry": "B1g", "relative_intensity": null, "raman_active": true, "kinetic_energy": "Mg 55%, O 38%"}, {"frequency_cm-1": 211, "symmetry": "B2g", "relative_intensity": null, "raman_active": true, "kinetic_energy": "Mg 60%, O 26%"}, {"frequency_cm-1": 212, "symmetry": "Au", "relative_intensity": null, "raman_active": false, "kinetic_energy": "Mg 56%, O 34%"}, {"frequency_cm-1": 213, "symmetry": "B3u (∥ a)", "relative_intensity": 0, "raman_active": false, "kinetic_energy": "F 34%, O 33%, Mg 25%"}, {"frequency_cm-1": 225, "symmetry": "B1u (∥ c)", "relative_intensity": 4, "raman_active": false, "kinetic_energy": "Mg 39%, F 35%, O 22%"}, {"frequency_cm-1": 230, "symmetry": "Ag", "relative_intensity": null, "raman_active": true, "kinetic_energy": "F 39%, O 29%, Mg 25%"}, {"frequency_cm-1": 230, "symmetry": "B3g", "relative_intensity": null, "raman_active": true, "kinetic_energy": "O 65%, Mg 19%"}, {"frequency_cm-1": 231, "symmetry": "B1u (∥ c)", "relative_intensity": 0, "raman_active": false, "kinetic_energy": "F 46%, O 29%, Mg 18%"}, {"frequency_cm-1": 232, "symmetry": "B2g", "relative_intensity": null, "raman_active": true, "kinetic_energy": "F 61%, Mg 18%, O 17%"}, {"frequency_cm-1": 242, "symmetry": "B3u (∥ a)", "relative_intensity": 0, "raman_active": false, "kinetic_energy": "Mg 44%, O 32%, F 19%"}, {"frequency_cm-1": 243, "symmetry": "B1u (∥ c)", "relative_intensity": 2, "raman_active": false, "kinetic_energy": "Mg 54%, O 29%"}, {"frequency_cm-1": 245, "symmetry": "B1g", "relative_intensity": null, "raman_active": true, "kinetic_energy": "Mg 64%, O 31%"}, {"frequency_cm-1": 245, "symmetry": "B2u (∥ b)", "relative_intensity": 0, "raman_active": false, "kinetic_energy": "O 57%, Mg 31%"}, {"frequency_cm-1": 247, "symmetry": "B2g", "relative_intensity": null, "raman_active": true, "kinetic_energy": "Mg 59%, O 33%", "motion": "stretches Mg–O"}, {"frequency_cm-1": 247, "symmetry": "B3g", "relative_intensity": null, "raman_active": true, "kinetic_energy": "Mg 53%, O 37%"}, {"frequency_cm-1": 251, "symmetry": "B2u (∥ b)", "relative_intensity": 0, "raman_active": false, "kinetic_energy": "Mg 66%, O 17%"}, {"frequency_cm-1": 253, "symmetry": "Ag", "relative_intensity": null, "raman_active": true, "kinetic_energy": "Mg 68%, O 25%"}, {"frequency_cm-1": 255, "symmetry": "B1g", "relative_intensity": null, "raman_active": true, "kinetic_energy": "Mg 47%, O 41%"}, {"frequency_cm-1": 256, "symmetry": "B3g", "relative_intensity": null, "raman_active": true, "kinetic_energy": "Mg 73%, O 23%", "motion": "stretches Mg–O"}, {"frequency_cm-1": 258, "symmetry": "B1u (∥ c)", "relative_intensity": 3, "raman_active": false, "kinetic_energy": "O 64%, Mg 24%", "motion": "shifts BO₃ groups"}, {"frequency_cm-1": 262, "symmetry": "B2u (∥ b)", "relative_intensity": 0, "raman_active": false, "kinetic_energy": "Mg 78%, O 17%"}, {"frequency_cm-1": 263, "symmetry": "Au", "relative_intensity": null, "raman_active": false, "kinetic_energy": "O 74%, Mg 23%", "motion": "turns BO₃ groups"}, {"frequency_cm-1": 269, "symmetry": "B1g", "relative_intensity": null, "raman_active": true, "kinetic_energy": "Mg 52%, O 44%"}, {"frequency_cm-1": 270, "symmetry": "B2g", "relative_intensity": null, "raman_active": true, "kinetic_energy": "Mg 59%, O 28%"}, {"frequency_cm-1": 275, "symmetry": "B3u (∥ a)", "relative_intensity": 10, "raman_active": false, "kinetic_energy": "Mg 57%, O 26%", "motion": "stretches Mg–O"}, {"frequency_cm-1": 276, "symmetry": "B2g", "relative_intensity": null, "raman_active": true, "kinetic_energy": "Mg 54%, O 28%"}, {"frequency_cm-1": 278, "symmetry": "Au", "relative_intensity": null, "raman_active": false, "kinetic_energy": "Mg 62%, O 32%", "motion": "stretches Mg–O"}, {"frequency_cm-1": 278, "symmetry": "B3g", "relative_intensity": null, "raman_active": true, "kinetic_energy": "Mg 63%, O 33%"}, {"frequency_cm-1": 279, "symmetry": "B1u (∥ c)", "relative_intensity": 0, "raman_active": false, "kinetic_energy": "O 60%, Mg 31%"}, {"frequency_cm-1": 282, "symmetry": "Ag", "relative_intensity": null, "raman_active": true, "kinetic_energy": "Mg 46%, O 35%"}, {"frequency_cm-1": 287, "symmetry": "Au", "relative_intensity": null, "raman_active": false, "kinetic_energy": "Mg 55%, O 35%", "motion": "stretches Mg–O"}, {"frequency_cm-1": 287, "symmetry": "B1u (∥ c)", "relative_intensity": 0, "raman_active": false, "kinetic_energy": "Mg 59%, O 34%"}, {"frequency_cm-1": 288, "symmetry": "Ag", "relative_intensity": null, "raman_active": true, "kinetic_energy": "Mg 45%, O 41%"}, {"frequency_cm-1": 289, "symmetry": "B1g", "relative_intensity": null, "raman_active": true, "kinetic_energy": "Mg 43%, O 42%"}, {"frequency_cm-1": 291, "symmetry": "Au", "relative_intensity": null, "raman_active": false, "kinetic_energy": "Mg 55%, O 38%"}, {"frequency_cm-1": 295, "symmetry": "B3u (∥ a)", "relative_intensity": 11, "raman_active": false, "kinetic_energy": "Mg 50%, O 43%", "motion": "stretches Mg–O"}, {"frequency_cm-1": 299, "symmetry": "B2g", "relative_intensity": null, "raman_active": true, "kinetic_energy": "O 64%, Mg 30%"}, {"frequency_cm-1": 300, "symmetry": "Ag", "relative_intensity": null, "raman_active": true, "kinetic_energy": "Mg 50%, O 40%", "motion": "stretches Mg–O"}, {"frequency_cm-1": 307, "symmetry": "B2u (∥ b)", "relative_intensity": 2, "raman_active": false, "kinetic_energy": "O 61%, Mg 34%"}, {"frequency_cm-1": 312, "symmetry": "B1u (∥ c)", "relative_intensity": 11, "raman_active": false, "kinetic_energy": "Mg 70%, O 27%", "motion": "stretches Mg–O"}, {"frequency_cm-1": 319, "symmetry": "B1g", "relative_intensity": null, "raman_active": true, "kinetic_energy": "O 60%, Mg 23%", "motion": "stretches Mg–O"}, {"frequency_cm-1": 319, "symmetry": "B2u (∥ b)", "relative_intensity": 14, "raman_active": false, "kinetic_energy": "Mg 73%, O 25%"}, {"frequency_cm-1": 320, "symmetry": "Au", "relative_intensity": null, "raman_active": false, "kinetic_energy": "O 45%, Mg 40%", "motion": "stretches Mg–O"}, {"frequency_cm-1": 321, "symmetry": "Ag", "relative_intensity": null, "raman_active": true, "kinetic_energy": "O 54%, Mg 38%"}, {"frequency_cm-1": 321, "symmetry": "B2g", "relative_intensity": null, "raman_active": true, "kinetic_energy": "O 53%, Mg 31%"}, {"frequency_cm-1": 321, "symmetry": "B1u (∥ c)", "relative_intensity": 3, "raman_active": false, "kinetic_energy": "Mg 53%, O 36%", "motion": "stretches Mg–O"}, {"frequency_cm-1": 326, "symmetry": "B3g", "relative_intensity": null, "raman_active": true, "kinetic_energy": "O 53%, Mg 22%, F 18%"}, {"frequency_cm-1": 330, "symmetry": "B3u (∥ a)", "relative_intensity": 46, "raman_active": false, "kinetic_energy": "O 53%, Mg 41%", "motion": "stretches Mg–O"}, {"frequency_cm-1": 333, "symmetry": "B2u (∥ b)", "relative_intensity": 0, "raman_active": false, "kinetic_energy": "O 68%, Mg 30%", "motion": "turns BO₃ groups"}, {"frequency_cm-1": 334, "symmetry": "B3g", "relative_intensity": null, "raman_active": true, "kinetic_energy": "O 73%, Mg 24%", "motion": "turns BO₃ groups"}, {"frequency_cm-1": 334, "symmetry": "Ag", "relative_intensity": null, "raman_active": true, "kinetic_energy": "O 72%, Mg 20%", "motion": "turns BO₃ groups"}, {"frequency_cm-1": 336, "symmetry": "B1g", "relative_intensity": null, "raman_active": true, "kinetic_energy": "O 77%, Mg 23%", "motion": "turns BO₃ groups"}, {"frequency_cm-1": 337, "symmetry": "B1g", "relative_intensity": null, "raman_active": true, "kinetic_energy": "O 71%, Mg 18%", "motion": "turns BO₃ groups"}, {"frequency_cm-1": 341, "symmetry": "Au", "relative_intensity": null, "raman_active": false, "kinetic_energy": "O 59%, Mg 24%"}, {"frequency_cm-1": 346, "symmetry": "B2g", "relative_intensity": null, "raman_active": true, "kinetic_energy": "O 58%, Mg 27%"}, {"frequency_cm-1": 348, "symmetry": "B1u (∥ c)", "relative_intensity": 0, "raman_active": false, "kinetic_energy": "O 67%"}, {"frequency_cm-1": 349, "symmetry": "B2u (∥ b)", "relative_intensity": 0, "raman_active": false, "kinetic_energy": "O 46%, Mg 29%, F 19%"}, {"frequency_cm-1": 352, "symmetry": "B2g", "relative_intensity": null, "raman_active": true, "kinetic_energy": "O 70%, Mg 23%", "motion": "stretches Mg–O"}, {"frequency_cm-1": 353, "symmetry": "B3u (∥ a)", "relative_intensity": 1, "raman_active": false, "kinetic_energy": "O 46%, Mg 41%", "motion": "stretches Mg–O"}, {"frequency_cm-1": 356, "symmetry": "Ag", "relative_intensity": null, "raman_active": true, "kinetic_energy": "O 51%, Mg 35%", "motion": "shifts BO₃ groups"}, {"frequency_cm-1": 357, "symmetry": "B2u (∥ b)", "relative_intensity": 15, "raman_active": false, "kinetic_energy": "O 67%, Mg 20%", "motion": "stretches Mg–O"}, {"frequency_cm-1": 358, "symmetry": "B3u (∥ a)", "relative_intensity": 0, "raman_active": false, "kinetic_energy": "O 49%, Mg 33%", "motion": "shifts BO₃ groups"}, {"frequency_cm-1": 358, "symmetry": "B2g", "relative_intensity": null, "raman_active": true, "kinetic_energy": "O 53%, Mg 38%"}, {"frequency_cm-1": 364, "symmetry": "B3g", "relative_intensity": null, "raman_active": true, "kinetic_energy": "Mg 51%, O 49%", "motion": "stretches Mg–O"}, {"frequency_cm-1": 365, "symmetry": "Ag", "relative_intensity": null, "raman_active": true, "kinetic_energy": "O 59%, Mg 34%"}, {"frequency_cm-1": 366, "symmetry": "B1g", "relative_intensity": null, "raman_active": true, "kinetic_energy": "O 56%, Mg 31%", "motion": "stretches Mg–O"}, {"frequency_cm-1": 367, "symmetry": "B2u (∥ b)", "relative_intensity": 34, "raman_active": false, "kinetic_energy": "Mg 51%, O 39%", "motion": "stretches Mg–O"}, {"frequency_cm-1": 369, "symmetry": "B1u (∥ c)", "relative_intensity": 17, "raman_active": false, "kinetic_energy": "O 72%, Mg 24%"}, {"frequency_cm-1": 371, "symmetry": "B2g", "relative_intensity": null, "raman_active": true, "kinetic_energy": "O 76%, Mg 20%", "motion": "turns BO₃ groups"}, {"frequency_cm-1": 372, "symmetry": "B3g", "relative_intensity": null, "raman_active": true, "kinetic_energy": "O 74%, Mg 17%", "motion": "turns BO₃ groups"}, {"frequency_cm-1": 372, "symmetry": "Au", "relative_intensity": null, "raman_active": false, "kinetic_energy": "O 59%, Mg 22%", "motion": "stretches Mg–O"}, {"frequency_cm-1": 372, "symmetry": "B3u (∥ a)", "relative_intensity": 0, "raman_active": false, "kinetic_energy": "Mg 50%, O 40%", "motion": "stretches Mg–O"}, {"frequency_cm-1": 373, "symmetry": "B1u (∥ c)", "relative_intensity": 3, "raman_active": false, "kinetic_energy": "Mg 52%, O 33%", "motion": "stretches Mg–O"}, {"frequency_cm-1": 374, "symmetry": "Ag", "relative_intensity": null, "raman_active": true, "kinetic_energy": "Mg 46%, O 45%", "motion": "stretches Mg–O"}, {"frequency_cm-1": 375, "symmetry": "B3g", "relative_intensity": null, "raman_active": true, "kinetic_energy": "Mg 43%, O 40%", "motion": "stretches Mg–O"}, {"frequency_cm-1": 377, "symmetry": "Ag", "relative_intensity": null, "raman_active": true, "kinetic_energy": "O 74%, Mg 23%", "motion": "turns BO₃ groups"}, {"frequency_cm-1": 379, "symmetry": "B3u (∥ a)", "relative_intensity": 0, "raman_active": false, "kinetic_energy": "O 62%, Mg 35%", "motion": "stretches Mg–O"}, {"frequency_cm-1": 379, "symmetry": "B1g", "relative_intensity": null, "raman_active": true, "kinetic_energy": "O 51%, Mg 44%", "motion": "stretches Mg–O"}, {"frequency_cm-1": 381, "symmetry": "Au", "relative_intensity": null, "raman_active": false, "kinetic_energy": "Mg 39%, O 35%, F 22%", "motion": "stretches Mg–O"}, {"frequency_cm-1": 386, "symmetry": "B3g", "relative_intensity": null, "raman_active": true, "kinetic_energy": "O 59%, Mg 39%", "motion": "stretches Mg–O"}, {"frequency_cm-1": 387, "symmetry": "B1g", "relative_intensity": null, "raman_active": true, "kinetic_energy": "Mg 50%, O 40%", "motion": "stretches Mg–O"}, {"frequency_cm-1": 388, "symmetry": "B2u (∥ b)", "relative_intensity": 10, "raman_active": false, "kinetic_energy": "O 39%, Mg 32%, F 28%", "motion": "stretches Mg–O"}, {"frequency_cm-1": 390, "symmetry": "Ag", "relative_intensity": null, "raman_active": true, "kinetic_energy": "Mg 62%, O 35%", "motion": "stretches Mg–O"}, {"frequency_cm-1": 393, "symmetry": "B2g", "relative_intensity": null, "raman_active": true, "kinetic_energy": "Mg 68%, O 25%"}, {"frequency_cm-1": 396, "symmetry": "B1u (∥ c)", "relative_intensity": 17, "raman_active": false, "kinetic_energy": "Mg 44%, O 36%, B 17%", "motion": "stretches Mg–O"}, {"frequency_cm-1": 398, "symmetry": "B3u (∥ a)", "relative_intensity": 19, "raman_active": false, "kinetic_energy": "Mg 80%, O 16%", "motion": "stretches Mg–O"}, {"frequency_cm-1": 403, "symmetry": "Au", "relative_intensity": null, "raman_active": false, "kinetic_energy": "Mg 58%, O 31%", "motion": "stretches Mg–O"}, {"frequency_cm-1": 405, "symmetry": "B1g", "relative_intensity": null, "raman_active": true, "kinetic_energy": "O 45%, F 28%, Mg 22%", "motion": "stretches Mg–O"}, {"frequency_cm-1": 409, "symmetry": "B3u (∥ a)", "relative_intensity": 15, "raman_active": false, "kinetic_energy": "O 60%, Mg 38%", "motion": "stretches Mg–O"}, {"frequency_cm-1": 410, "symmetry": "Au", "relative_intensity": null, "raman_active": false, "kinetic_energy": "O 64%, Mg 35%", "motion": "stretches Mg–O"}, {"frequency_cm-1": 410, "symmetry": "B3g", "relative_intensity": null, "raman_active": true, "kinetic_energy": "O 39%, Mg 33%, F 22%", "motion": "stretches Mg–O"}, {"frequency_cm-1": 413, "symmetry": "Ag", "relative_intensity": null, "raman_active": true, "kinetic_energy": "O 57%, Mg 37%", "motion": "stretches Mg–O"}, {"frequency_cm-1": 416, "symmetry": "B2g", "relative_intensity": null, "raman_active": true, "kinetic_energy": "O 54%, Mg 43%", "motion": "stretches Mg–O"}, {"frequency_cm-1": 416, "symmetry": "B1g", "relative_intensity": null, "raman_active": true, "kinetic_energy": "O 59%, Mg 36%", "motion": "stretches Mg–O"}, {"frequency_cm-1": 417, "symmetry": "B2u (∥ b)", "relative_intensity": 23, "raman_active": false, "kinetic_energy": "Mg 56%, O 41%", "motion": "stretches Mg–O"}, {"frequency_cm-1": 420, "symmetry": "B1u (∥ c)", "relative_intensity": 45, "raman_active": false, "kinetic_energy": "O 51%, Mg 46%", "motion": "stretches Mg–O"}, {"frequency_cm-1": 422, "symmetry": "B2g", "relative_intensity": null, "raman_active": true, "kinetic_energy": "O 56%, Mg 27%", "motion": "stretches Mg–O"}, {"frequency_cm-1": 422, "symmetry": "B3g", "relative_intensity": null, "raman_active": true, "kinetic_energy": "O 62%, Mg 25%", "motion": "stretches Mg–O"}, {"frequency_cm-1": 423, "symmetry": "B2u (∥ b)", "relative_intensity": 1, "raman_active": false, "kinetic_energy": "O 83%", "motion": "turns BO₃ groups"}, {"frequency_cm-1": 428, "symmetry": "B1u (∥ c)", "relative_intensity": 16, "raman_active": false, "kinetic_energy": "O 63%, Mg 28%", "motion": "stretches Mg–O"}, {"frequency_cm-1": 436, "symmetry": "Au", "relative_intensity": null, "raman_active": false, "kinetic_energy": "O 76%, Mg 23%", "motion": "turns BO₃ groups"}, {"frequency_cm-1": 442, "symmetry": "Ag", "relative_intensity": null, "raman_active": true, "kinetic_energy": "Mg 58%, O 38%", "motion": "stretches Mg–O"}, {"frequency_cm-1": 442, "symmetry": "B3g", "relative_intensity": null, "raman_active": true, "kinetic_energy": "O 55%, Mg 40%", "motion": "stretches Mg–O"}, {"frequency_cm-1": 444, "symmetry": "B3u (∥ a)", "relative_intensity": 0, "raman_active": false, "kinetic_energy": "O 46%, Mg 30%, F 23%", "motion": "stretches Mg–O"}, {"frequency_cm-1": 444, "symmetry": "Au", "relative_intensity": null, "raman_active": false, "kinetic_energy": "O 70%, Mg 28%", "motion": "turns BO₃ groups"}, {"frequency_cm-1": 452, "symmetry": "B3u (∥ a)", "relative_intensity": 8, "raman_active": false, "kinetic_energy": "O 62%, Mg 31%", "motion": "stretches Mg–O"}, {"frequency_cm-1": 455, "symmetry": "Ag", "relative_intensity": null, "raman_active": true, "kinetic_energy": "F 50%, Mg 31%, O 15%", "motion": "stretches Mg–F and Mg–O"}, {"frequency_cm-1": 455, "symmetry": "B1u (∥ c)", "relative_intensity": 6, "raman_active": false, "kinetic_energy": "O 56%, Mg 35%", "motion": "stretches Mg–O"}, {"frequency_cm-1": 456, "symmetry": "B2g", "relative_intensity": null, "raman_active": true, "kinetic_energy": "Mg 55%, O 31%", "motion": "stretches Mg–O"}, {"frequency_cm-1": 460, "symmetry": "B1g", "relative_intensity": null, "raman_active": true, "kinetic_energy": "O 67%, Mg 27%", "motion": "turns BO₃ groups"}, {"frequency_cm-1": 467, "symmetry": "B2u (∥ b)", "relative_intensity": 7, "raman_active": false, "kinetic_energy": "O 78%, Mg 18%", "motion": "turns BO₃ groups"}, {"frequency_cm-1": 470, "symmetry": "B3u (∥ a)", "relative_intensity": 0, "raman_active": false, "kinetic_energy": "O 39%, Mg 34%, F 18%", "motion": "stretches Mg–O"}, {"frequency_cm-1": 477, "symmetry": "B2u (∥ b)", "relative_intensity": 2, "raman_active": false, "kinetic_energy": "Mg 42%, O 42%, F 15%", "motion": "stretches Mg–O"}, {"frequency_cm-1": 486, "symmetry": "B1u (∥ c)", "relative_intensity": 21, "raman_active": false, "kinetic_energy": "Mg 51%, F 23%, O 22%", "motion": "stretches Mg–F and Mg–O"}, {"frequency_cm-1": 488, "symmetry": "B2g", "relative_intensity": null, "raman_active": true, "kinetic_energy": "Mg 54%, F 31%", "motion": "stretches Mg–F and Mg–O"}, {"frequency_cm-1": 495, "symmetry": "B3u (∥ a)", "relative_intensity": 1, "raman_active": false, "kinetic_energy": "Mg 57%, F 21%", "motion": "stretches Mg–F and Mg–O"}, {"frequency_cm-1": 498, "symmetry": "Ag", "relative_intensity": null, "raman_active": true, "kinetic_energy": "Mg 62%, F 17%", "motion": "stretches Mg–O and Mg–F"}, {"frequency_cm-1": 501, "symmetry": "B1u (∥ c)", "relative_intensity": 0, "raman_active": false, "kinetic_energy": "Mg 65%, F 22%"}, {"frequency_cm-1": 506, "symmetry": "Au", "relative_intensity": null, "raman_active": false, "kinetic_energy": "Mg 47%, O 37%", "motion": "stretches Mg–O"}, {"frequency_cm-1": 510, "symmetry": "B2g", "relative_intensity": null, "raman_active": true, "kinetic_energy": "Mg 60%", "motion": "stretches Mg–O"}, {"frequency_cm-1": 517, "symmetry": "B3g", "relative_intensity": null, "raman_active": true, "kinetic_energy": "Mg 50%, O 37%", "motion": "stretches Mg–O"}, {"frequency_cm-1": 518, "symmetry": "B1g", "relative_intensity": null, "raman_active": true, "kinetic_energy": "Mg 59%, O 18%", "motion": "stretches Mg–O"}, {"frequency_cm-1": 569, "symmetry": "B1g", "relative_intensity": null, "raman_active": true, "kinetic_energy": "O 93%", "motion": "bends BO₃ groups"}, {"frequency_cm-1": 574, "symmetry": "Ag", "relative_intensity": null, "raman_active": true, "kinetic_energy": "O 90%", "motion": "bends BO₃ groups"}, {"frequency_cm-1": 586, "symmetry": "B3g", "relative_intensity": null, "raman_active": true, "kinetic_energy": "O 92%", "motion": "bends BO₃ groups"}, {"frequency_cm-1": 587, "symmetry": "Au", "relative_intensity": null, "raman_active": false, "kinetic_energy": "O 93%", "motion": "bends BO₃ groups"}, {"frequency_cm-1": 589, "symmetry": "B2g", "relative_intensity": null, "raman_active": true, "kinetic_energy": "O 91%", "motion": "bends BO₃ groups"}, {"frequency_cm-1": 592, "symmetry": "B1u (∥ c)", "relative_intensity": 0, "raman_active": false, "kinetic_energy": "O 91%", "motion": "bends BO₃ groups"}, {"frequency_cm-1": 594, "symmetry": "B2u (∥ b)", "relative_intensity": 4, "raman_active": false, "kinetic_energy": "O 89%", "motion": "bends BO₃ groups"}, {"frequency_cm-1": 599, "symmetry": "Au", "relative_intensity": null, "raman_active": false, "kinetic_energy": "O 90%", "motion": "bends BO₃ groups"}, {"frequency_cm-1": 601, "symmetry": "B3g", "relative_intensity": null, "raman_active": true, "kinetic_energy": "O 91%", "motion": "bends BO₃ groups"}, {"frequency_cm-1": 604, "symmetry": "B3u (∥ a)", "relative_intensity": 2, "raman_active": false, "kinetic_energy": "O 92%", "motion": "bends BO₃ groups"}, {"frequency_cm-1": 607, "symmetry": "B2u (∥ b)", "relative_intensity": 4, "raman_active": false, "kinetic_energy": "O 93%", "motion": "bends BO₃ groups"}, {"frequency_cm-1": 609, "symmetry": "B1g", "relative_intensity": null, "raman_active": true, "kinetic_energy": "O 93%", "motion": "bends BO₃ groups"}, {"frequency_cm-1": 672, "symmetry": "Au", "relative_intensity": null, "raman_active": false, "kinetic_energy": "O 84%", "motion": "bends BO₃ groups"}, {"frequency_cm-1": 675, "symmetry": "B2u (∥ b)", "relative_intensity": 4, "raman_active": false, "kinetic_energy": "O 85%", "motion": "bends BO₃ groups"}, {"frequency_cm-1": 677, "symmetry": "B3u (∥ a)", "relative_intensity": 1, "raman_active": false, "kinetic_energy": "O 90%", "motion": "bends BO₃ groups"}, {"frequency_cm-1": 678, "symmetry": "B1u (∥ c)", "relative_intensity": 0, "raman_active": false, "kinetic_energy": "O 88%", "motion": "bends BO₃ groups"}, {"frequency_cm-1": 687, "symmetry": "Ag", "relative_intensity": null, "raman_active": true, "kinetic_energy": "O 88%", "motion": "bends BO₃ groups"}, {"frequency_cm-1": 689, "symmetry": "B1g", "relative_intensity": null, "raman_active": true, "kinetic_energy": "O 89%", "motion": "bends BO₃ groups"}, {"frequency_cm-1": 690, "symmetry": "B2g", "relative_intensity": null, "raman_active": true, "kinetic_energy": "O 89%", "motion": "bends BO₃ groups"}, {"frequency_cm-1": 692, "symmetry": "B1u (∥ c)", "relative_intensity": 2, "raman_active": false, "kinetic_energy": "O 72%, B 24%", "motion": "bends BO₃ groups"}, {"frequency_cm-1": 693, "symmetry": "B3g", "relative_intensity": null, "raman_active": true, "kinetic_energy": "O 87%", "motion": "bends BO₃ groups"}, {"frequency_cm-1": 697, "symmetry": "B3u (∥ a)", "relative_intensity": 0, "raman_active": false, "kinetic_energy": "O 83%", "motion": "bends BO₃ groups"}, {"frequency_cm-1": 697, "symmetry": "Ag", "relative_intensity": null, "raman_active": true, "kinetic_energy": "O 84%", "motion": "bends BO₃ groups"}, {"frequency_cm-1": 700, "symmetry": "B2g", "relative_intensity": null, "raman_active": true, "kinetic_energy": "O 84%", "motion": "bends BO₃ groups"}, {"frequency_cm-1": 723, "symmetry": "B2u (∥ b)", "relative_intensity": 37, "raman_active": false, "kinetic_energy": "B 63%, O 35%", "motion": "bends BO₃ groups"}, {"frequency_cm-1": 726, "symmetry": "Au", "relative_intensity": null, "raman_active": false, "kinetic_energy": "B 64%, O 35%", "motion": "bends BO₃ groups"}, {"frequency_cm-1": 727, "symmetry": "B1u (∥ c)", "relative_intensity": 0, "raman_active": false, "kinetic_energy": "B 57%, O 42%", "motion": "bends BO₃ groups"}, {"frequency_cm-1": 746, "symmetry": "B3u (∥ a)", "relative_intensity": 37, "raman_active": false, "kinetic_energy": "B 68%, O 30%", "motion": "bends BO₃ groups"}, {"frequency_cm-1": 748, "symmetry": "Ag", "relative_intensity": null, "raman_active": true, "kinetic_energy": "B 68%, O 31%", "motion": "bends BO₃ groups"}, {"frequency_cm-1": 772, "symmetry": "B3u (∥ a)", "relative_intensity": 5, "raman_active": false, "kinetic_energy": "B 62%, O 34%", "motion": "bends BO₃ groups"}, {"frequency_cm-1": 773, "symmetry": "B3g", "relative_intensity": null, "raman_active": true, "kinetic_energy": "B 67%, O 32%", "motion": "bends BO₃ groups"}, {"frequency_cm-1": 774, "symmetry": "B2g", "relative_intensity": null, "raman_active": true, "kinetic_energy": "B 65%, O 33%", "motion": "bends BO₃ groups"}, {"frequency_cm-1": 778, "symmetry": "B1g", "relative_intensity": null, "raman_active": true, "kinetic_energy": "B 67%, O 31%", "motion": "bends BO₃ groups"}, {"frequency_cm-1": 782, "symmetry": "Ag", "relative_intensity": null, "raman_active": true, "kinetic_energy": "B 67%, O 31%", "motion": "bends BO₃ groups"}, {"frequency_cm-1": 789, "symmetry": "B2g", "relative_intensity": null, "raman_active": true, "kinetic_energy": "B 66%, O 32%", "motion": "bends BO₃ groups"}, {"frequency_cm-1": 790, "symmetry": "B1u (∥ c)", "relative_intensity": 7, "raman_active": false, "kinetic_energy": "B 66%, O 31%", "motion": "bends BO₃ groups"}, {"frequency_cm-1": 905, "symmetry": "Au", "relative_intensity": null, "raman_active": false, "kinetic_energy": "O 99%", "motion": "stretches B–O symmetrically"}, {"frequency_cm-1": 905, "symmetry": "B2u (∥ b)", "relative_intensity": 0, "raman_active": false, "kinetic_energy": "O 99%", "motion": "stretches B–O symmetrically"}, {"frequency_cm-1": 906, "symmetry": "B3u (∥ a)", "relative_intensity": 0, "raman_active": false, "kinetic_energy": "O 99%", "motion": "stretches B–O symmetrically"}, {"frequency_cm-1": 906, "symmetry": "B1u (∥ c)", "relative_intensity": 0, "raman_active": false, "kinetic_energy": "O 99%", "motion": "stretches B–O symmetrically"}, {"frequency_cm-1": 916, "symmetry": "Ag", "relative_intensity": null, "raman_active": true, "kinetic_energy": "O 99%", "motion": "stretches B–O symmetrically"}, {"frequency_cm-1": 916, "symmetry": "B1g", "relative_intensity": null, "raman_active": true, "kinetic_energy": "O 99%", "motion": "stretches B–O symmetrically"}, {"frequency_cm-1": 921, "symmetry": "B3g", "relative_intensity": null, "raman_active": true, "kinetic_energy": "O 98%", "motion": "stretches B–O symmetrically"}, {"frequency_cm-1": 922, "symmetry": "B2g", "relative_intensity": null, "raman_active": true, "kinetic_energy": "O 98%", "motion": "stretches B–O symmetrically"}, {"frequency_cm-1": 937, "symmetry": "B2g", "relative_intensity": null, "raman_active": true, "kinetic_energy": "O 99%", "motion": "stretches B–O symmetrically"}, {"frequency_cm-1": 937, "symmetry": "B1u (∥ c)", "relative_intensity": 0, "raman_active": false, "kinetic_energy": "O 99%", "motion": "stretches B–O symmetrically"}, {"frequency_cm-1": 938, "symmetry": "Ag", "relative_intensity": null, "raman_active": true, "kinetic_energy": "O 99%", "motion": "stretches B–O symmetrically"}, {"frequency_cm-1": 938, "symmetry": "B3u (∥ a)", "relative_intensity": 0, "raman_active": false, "kinetic_energy": "O 99%", "motion": "stretches B–O symmetrically"}, {"frequency_cm-1": 1174, "symmetry": "B3g", "relative_intensity": null, "raman_active": true, "kinetic_energy": "B 73%, O 27%", "motion": "stretches B–O antisymmetrically"}, {"frequency_cm-1": 1178, "symmetry": "B2u (∥ b)", "relative_intensity": 76, "raman_active": false, "kinetic_energy": "B 75%, O 25%", "motion": "stretches B–O antisymmetrically"}, {"frequency_cm-1": 1195, "symmetry": "Au", "relative_intensity": null, "raman_active": false, "kinetic_energy": "B 74%, O 26%", "motion": "stretches B–O antisymmetrically"}, {"frequency_cm-1": 1202, "symmetry": "B1g", "relative_intensity": null, "raman_active": true, "kinetic_energy": "B 72%, O 27%", "motion": "stretches B–O antisymmetrically"}, {"frequency_cm-1": 1215, "symmetry": "B2g", "relative_intensity": null, "raman_active": true, "kinetic_energy": "B 71%, O 28%", "motion": "stretches B–O antisymmetrically"}, {"frequency_cm-1": 1216, "symmetry": "Ag", "relative_intensity": null, "raman_active": true, "kinetic_energy": "B 71%, O 28%", "motion": "stretches B–O antisymmetrically"}, {"frequency_cm-1": 1217, "symmetry": "B3u (∥ a)", "relative_intensity": 100, "raman_active": false, "kinetic_energy": "B 73%, O 27%", "motion": "stretches B–O antisymmetrically"}, {"frequency_cm-1": 1258, "symmetry": "B3g", "relative_intensity": null, "raman_active": true, "kinetic_energy": "B 72%, O 27%", "motion": "stretches B–O antisymmetrically"}, {"frequency_cm-1": 1258, "symmetry": "B2u (∥ b)", "relative_intensity": 56, "raman_active": false, "kinetic_energy": "B 72%, O 27%", "motion": "stretches B–O antisymmetrically"}, {"frequency_cm-1": 1271, "symmetry": "Ag", "relative_intensity": null, "raman_active": true, "kinetic_energy": "B 75%, O 25%", "motion": "stretches B–O antisymmetrically"}, {"frequency_cm-1": 1272, "symmetry": "B1g", "relative_intensity": null, "raman_active": true, "kinetic_energy": "B 75%, O 24%", "motion": "stretches B–O antisymmetrically"}, {"frequency_cm-1": 1273, "symmetry": "Au", "relative_intensity": null, "raman_active": false, "kinetic_energy": "B 77%, O 22%", "motion": "stretches B–O antisymmetrically"}, {"frequency_cm-1": 1275, "symmetry": "B1u (∥ c)", "relative_intensity": 53, "raman_active": false, "kinetic_energy": "B 72%, O 27%", "motion": "stretches B–O antisymmetrically"}, {"frequency_cm-1": 1278, "symmetry": "B1u (∥ c)", "relative_intensity": 95, "raman_active": false, "kinetic_energy": "B 77%, O 23%", "motion": "stretches B–O antisymmetrically"}, {"frequency_cm-1": 1280, "symmetry": "B3u (∥ a)", "relative_intensity": 2, "raman_active": false, "kinetic_energy": "B 76%, O 24%", "motion": "stretches B–O antisymmetrically"}, {"frequency_cm-1": 1286, "symmetry": "B3g", "relative_intensity": null, "raman_active": true, "kinetic_energy": "B 75%, O 25%", "motion": "stretches B–O antisymmetrically"}, {"frequency_cm-1": 1287, "symmetry": "B2g", "relative_intensity": null, "raman_active": true, "kinetic_energy": "B 75%, O 25%", "motion": "stretches B–O antisymmetrically"}, {"frequency_cm-1": 1287, "symmetry": "B2u (∥ b)", "relative_intensity": 10, "raman_active": false, "kinetic_energy": "B 77%, O 22%", "motion": "stretches B–O antisymmetrically"}, {"frequency_cm-1": 1304, "symmetry": "Au", "relative_intensity": null, "raman_active": false, "kinetic_energy": "B 71%, O 29%", "motion": "stretches B–O antisymmetrically"}, {"frequency_cm-1": 1305, "symmetry": "B2g", "relative_intensity": null, "raman_active": true, "kinetic_energy": "B 75%, O 24%", "motion": "stretches B–O antisymmetrically"}, {"frequency_cm-1": 1310, "symmetry": "B1u (∥ c)", "relative_intensity": 87, "raman_active": false, "kinetic_energy": "B 74%, O 25%", "motion": "stretches B–O antisymmetrically"}, {"frequency_cm-1": 1313, "symmetry": "Ag", "relative_intensity": null, "raman_active": true, "kinetic_energy": "B 75%, O 24%", "motion": "stretches B–O antisymmetrically"}, {"frequency_cm-1": 1318, "symmetry": "B1g", "relative_intensity": null, "raman_active": true, "kinetic_energy": "B 70%, O 29%", "motion": "stretches B–O antisymmetrically"}, {"frequency_cm-1": 1326, "symmetry": "B3u (∥ a)", "relative_intensity": 4, "raman_active": false, "kinetic_energy": "B 76%, O 23%", "motion": "stretches B–O antisymmetrically"}]}, "ground_state": {"method": "r²SCAN", "program": "dft", "energy_above_hull_meV_per_atom": 0, "magnetic_order": "none"}, "notes_on_the_results": {"notes": ["The second strongest line, at 1278 cm⁻¹, is 95% as strong as the strongest, so a small error could make them change places.", "The Born charges, as means over directions and each element's atoms, are 2.07 for Mg, 2.07 for B, −1.71 for O and −1.17 for F. A line's dipole needn't follow from the mean Born charges, since their principal values run from 0.93 to 2.68 for B and from −2.45 to −1.25 for O."]}, "run_times": {"this_property": ["r²SCAN DFPT Γ-point phonons, permittivity and Born charges with their ground state (72 atoms, 16 k-points, further k-points of its own for the field's response): 5.1 min on 16 vCPUs (AMD EPYC)."]}}